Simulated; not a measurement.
{"formula": "NiRhZnGe", "space_group": "I-4m2", "property": "orbital make-up of the electronic states", "method": {"name": "r²SCAN, with Löwdin's projections of the states", "program": "our DFT code", "known_error": "In our tests on 61 crystals, our DFT code and VASP agreed within 0.05 eV on a centre and 1 point on a share nine times in ten, but another choice of orbitals often changes a share by 10 to 60% of itself, and typically moves a centre by 0.1 eV, or by 0.3 for an early metal's d and 0.7 for a metal's p."}, "notes": ["Our DFT code projects the states on free atoms' orbitals, made orthogonal by Löwdin's method, and our own script averages over energy, so counts and shares are approximate.", "A shell's centre is the mean energy of the middle 80% of its filled states, over all its element's atoms, and its marks are the means around their 10% and 90% points. Its count includes its share of the bonds, so a formally empty shell has one too.", "In our tests against measurement (in arXiv:1505.05245 and arXiv:2007.11150), r²SCAN put the d states of Zn and Cd 1.6 to 3.2 eV too high.", "Energies are from the Fermi level, and states are counted down to −12 eV, or −17 for Zn 3d, Ge 4s and Ge 4p. A shell may have gaps between its marks, so its centre is a mean and needn't be a level. Weight in a distant band can pull a mark far out, and the centre too.", "Densities of states are of both spins, and are converged to about 5%, except beside narrow peaks and in dips. Those at the Fermi level are averaged over about 0.1 eV, so beside a steep edge they take in its tail.", "The rest of the states lies in shells that aren't named, such as most elements' outer s, or in no orbital, as between the atoms. Most metals' empty p shells aren't projected on, so their neighbours' counts and shares take in part of that weight."], "structure": {"cell": {"a": 3.882, "c": 6.784}, "sites": [["Ni", "2a", 0, 0, 0], ["Rh", "2b", 0, 0, 0.5], ["Zn", "2c", 0, 0.5, 0.25], ["Ge", "2d", 0, 0.5, 0.75]], "relaxed_in": "r²SCAN", "starting_structure": "a calculated one from the Alexandria database"}, "values": {"filled_shells": {"Ni 3d": {"electrons_per_atom": 9.0, "centre_eV": -2.14, "lower_mark_eV": -3.9, "upper_mark_eV": -1.2}, "Rh 4d": {"electrons_per_atom": 8.6, "centre_eV": -3.14, "lower_mark_eV": -6.0, "upper_mark_eV": -1.3}, "Zn 3d": {"electrons_per_atom": 10.0, "centre_eV": -7.95, "lower_mark_eV": -8.2, "upper_mark_eV": -7.1}, "Ge 4s": {"electrons_per_atom": 1.5, "centre_eV": -10.15, "lower_mark_eV": -11.7, "upper_mark_eV": -4.5}, "Ge 4p": {"electrons_per_atom": 3.2, "centre_eV": -4.93, "lower_mark_eV": -8.0, "upper_mark_eV": -1.6}}, "states_at_the_fermi_level_per_eV_per_atom": 0.35, "mean_states_per_eV_per_atom_in_ranges_from_the_fermi_level": {"−1.5 to 0 eV": 0.56, "−0.3 to 0 eV": 0.32, "0 to 0.3 eV": 0.41, "0 to 1.5 eV": 0.41}, "shares_at_the_fermi_level_percent": {"Ni 3d": 31, "Rh 4d": 28, "Ge 4p": 21, "Ge 4s": 6, "Zn 3d": 1, "the rest": 14}, "states_at_the_fermi_level_per_eV_per_atom_of_its_element": {"Ni 3d": 0.44, "Rh 4d": 0.4, "Zn 3d": 0.011, "Ge 4s": 0.079, "Ge 4p": 0.29}}, "ground_state": {"method": "r²SCAN", "program": "our DFT code", "energy_above_hull_meV_per_atom": 93, "magnetic_order": "none"}, "notes_on_the_results": {"notes": ["Within 1.5 eV of the Fermi level the density of states, per eV and atom and averaged over about 0.1 eV, is highest (2.11) at the lower end of that range. Within 1.5 eV of the Fermi level it is lowest (0.20) at the upper end of that range."]}, "run_times": {"this_property": ["Our DFT code, r²SCAN single point with density of states (4 atoms, 11×11×11 k-mesh, 19×19×19 k-mesh for the density of states): 29 s on 4 vCPUs (AMD EPYC)."]}}